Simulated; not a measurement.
{"material": "Ni(111) on LaAlO₃(10−14) (rhombohedral perovskite structure)", "family": "metal films on oxides and halides", "design": {"metal": "Ni(111)", "substrate": "LaAlO3(10-14)"}, "interface": "Ni(111) on LaAlO₃(10−14) (rhombohedral perovskite structure)", "metal_structure": "fcc", "model": "A clean film on a clean face, at 0 K. It is strained to a common cell with at least six of its atoms to a layer, and never to a smaller one or a multiple of that, even where the two lattices match, so it usually meets the face at many different sites. The work of adhesion is the work to part them, or twice the metal's surface energy if that is less. The contact angle follows from it by the Young–Dupré equation.", "method": "r²SCAN+rVV10 with PAW at 450 eV, in the DFT code. The learned potential PET-MAD searched for the face's reconstruction and the film's placing, and DFT relaxed the lowest that it found, with the ceramic's lower half held and the film's outer layers rigid. There is no dipole correction. Each material's crystal and surface energy, and an insulator's band edges, were calculated once beforehand, and aren't among this design's timed runs.", "check_against_measurements": {"summary": "The work of adhesion was compared with published wetting, mostly read at second hand (Harding 1970, Ogino 1973, Li 1992, Gladkikh 2015, and others). Nearly all is of liquid drops, whose works were divided by 0.78, the median ratio of the liquids' measured tensions to the calculated surface energies. On 46 pairs, changes were 0.73 J/m² off, against 0.84 for predicting none, but changes of substrate alone were no better than predicting none, and Fe, Co and Ni on silica came out about 1 J/m² too low. So the least change is supported only for a change of metal. A single contact angle, fitted to all pairs, does better, at 0.60. Pairs that reacted in the laboratory were left out, though some are allowed here, such as Ti on MgO. The angle was not scored, and the height and the barrier are unchecked. Three pairs that were found later, on Y₂O₃ and BaTiO₃, were missed by 0.4 to 0.6 J/m², and leave those figures nearly as they are. Only 16 of the listed crystals were compared, so the rest are unchecked, as are films of Sb, Bi and compounds.", "properties": {"work of adhesion": {"bar": "missed, with an error in a change of 0.73 J/m² where at most 0.45 was allowed, and 73% of signs right where 80% were needed", "least_change_taken_as_resolved": "0.8 J/m²"}}, "failed": {"a work of adhesion's change between two substrates": "an error in a change of 0.68 J/m², against a bar of 0.45 and 0.60 for predicting no change"}}, "known_limit": "The work to part is the strained film's, while the metal's surface energy is the unstrained one. The contact angle, the cap on the work of adhesion and any interface energy therefore mix the two, and may be biased where the strain changes the film's area by over 5%, as it does in this cell. The size of that bias wasn't calculated.", "warnings": ["The pair was screened for reactions by a potential with no spin, which can miss this metal's."], "work_of_adhesion_J_per_m2": 1.51, "work_to_part_J_per_m2": 1.51, "work_to_part_before_sides_relax_J_per_m2": 1.88, "work_to_part_by_PET_MAD_J_per_m2": 1.17, "given_back_as_sides_relax_J_per_m2": {"film": 0.06, "ceramic": 0.3}, "contact_angle_degrees": 113, "metal_surface_energy_J_per_m2": 2.47, "ceramic_surface_energy_mean_of_both_faces_J_per_m2": 1.85, "first_layer_above_highest_ceramic_atom_angstrom": 1.58, "first_layer_to_nearest_ceramic_atom": {"Ni–O": {"least_angstrom": 1.95, "mean_angstrom": 2.37, "film_atoms": 22, "film_atoms_near_the_least": 13, "near_means_within_angstrom": 0.35}, "Ni–La": {"least_angstrom": 2.95, "mean_angstrom": 3.31, "film_atoms": 22, "film_atoms_near_the_least": 15, "near_means_within_angstrom": 0.35}, "Ni–Al": {"least_angstrom": 2.78, "mean_angstrom": 3.4, "film_atoms": 22, "film_atoms_near_the_least": 6, "near_means_within_angstrom": 0.35}}, "in_the_top_angstrom_of_a_cell_of_the_bare_face": "4 O and 2 La", "area_angstrom2": 121.5, "film_principal_strains": [0.0633, -0.002], "angle_as_laid_between_film_shortest_in_plane_bond_and_face_shortest_repeat_degrees": 8.0, "k_mesh": [3, 2, 1], "electron_barrier_with_HSE06_edges_eV": 1.53, "ceramic_HSE06_gap_on_its_mesh_eV": 5.29, "barrier_range_over_the_middle_atoms_eV": 0.23, "barrier_definition": "The bulk's HSE06 conduction edge, lined up on the electrostatic potential at the slab's middle atoms, less the slab's r²SCAN+rVV10 Fermi level. The range is the span of those atoms' line-ups. That span is between single sites of a thin, relaxed slab, and isn't the mean's error. In 173 test designs the innermost atoms alone moved the mean by at most about 0.25 eV.", "bulk_HSE06_and_r2SCAN_edges_seconds_on_16_CPUs": 36, "crystals": ["LaAlO₃ is indexed in R-3c, with a = 5.353 Å, c = 13.077 Å, as DFT relaxed it. It started from the Crystallography Open Database's entry 1521190, which PET-MAD relaxed first."], "structure_relaxed_by_PET_MAD": {"cell_angstrom": [[-9.266, 0.0, 0.0], [0.011, -13.109, 0.0], [0.0, 0.0, 28.624]], "elements": ["O", "O", "O", "O", "O", "O", "La", "La", "La", "Al", "Al", "Al", "Al", "Al", "Al", "La", "La", "La", "O", "O", "O", "O", "O", "O", "O", "O", "O", "O", "O", "O", "O", "O", "O", "O", "O", "O", "La", "La", "La", "La", "La", "La", "Al", "Al", "Al", "Al", "Al", "Al", "O", "O", "O", "O", "O", "O", "O", "O", "O", "O", "O", "O", "O", "O", "O", "O", "O", "O", "La", "La", "La", "La", "La", "La", "Al", "Al", "Al", "Al", "Al", "Al", "O", "O", "O", "O", "O", "O", "O", "O", "O", "O", "O", "O", "O", "O", "O", "O", "O", "O", "La", "La", "La", "Al", "Al", "Al", "La", "La", "La", "Al", "Al", "Al", "O", "O", "O", "O", "O", "O", "O", "O", "O", "O", "O", "O", "Ni", "Ni", "Ni", "Ni", "Ni", "Ni", "Ni", "Ni", "Ni", "Ni", "Ni", "Ni", "Ni", "Ni", "Ni", "Ni", "Ni", "Ni", "Ni", "Ni", "Ni", "Ni", "Ni", "Ni", "Ni", "Ni", "Ni", "Ni", "Ni", "Ni", "Ni", "Ni", "Ni", "Ni", "Ni", "Ni", "Ni", "Ni", "Ni", "Ni", "Ni", "Ni", "Ni", "Ni", "Ni", "Ni", "Ni", "Ni", "Ni", "Ni", "Ni", "Ni", "Ni", "Ni", "Ni", "Ni", "Ni", "Ni", "Ni", "Ni", "Ni", "Ni", "Ni", "Ni", "Ni", "Ni", "Ni", "Ni", "Ni", "Ni", "Ni", "Ni", "Ni", "Ni", "Ni", "Ni", "Ni", "Ni", "Ni", "Ni", "Ni", "Ni", "Ni", "Ni", "Ni", "Ni", "Ni", "Ni"], "positions_angstrom": [[-8.274, -7.912, 5.5], [-5.181, -12.282, 5.5], [-2.1, -3.542, 5.5], [-0.94, -11.727, 5.5], [-7.125, -2.988, 5.5], [-4.033, -7.357, 5.5], [0.005, -9.826, 6.442], [-6.18, -1.087, 6.442], [-3.088, -5.456, 6.442], [-0.106, -12.923, 6.59], [-6.291, -4.184, 6.59], [-3.198, -8.553, 6.59], [-6.032, -11.097, 6.59], [-2.95, -2.358, 6.59], [-9.124, -6.727, 6.59], [-6.166, -7.653, 6.442], [-3.074, -12.022, 6.442], [-9.259, -3.283, 6.442], [-1.509, -7.679, 6.476], [-7.683, -12.048, 6.476], [-4.602, -3.309, 6.476], [-4.646, -9.794, 6.476], [-1.564, -1.055, 6.476], [-7.738, -5.425, 6.476], [-7.026, -9.774, 7.612], [-3.945, -1.035, 7.612], [-0.852, -5.405, 7.612], [-5.375, -5.561, 7.612], [-2.282, -9.931, 7.612], [-8.467, -1.192, 7.612], [-8.512, -7.495, 8.087], [-5.419, -11.865, 8.087], [-2.338, -3.126, 8.087], [-0.627, -12.09, 8.087], [-6.812, -3.35, 8.087], [-3.719, -7.72, 8.087], [-4.611, -9.821, 9.212], [-1.53, -1.082, 9.212], [-7.704, -5.452, 9.212], [-7.697, -12.007, 9.212], [-4.616, -3.268, 9.212], [-1.523, -7.638, 9.212], [-7.697, -8.734, 9.183], [-4.604, -13.104, 9.183], [-1.523, -4.365, 9.183], [-1.524, -10.909, 9.183], [-7.71, -2.17, 9.183], [-4.617, -6.54, 9.183], [-6.096, -7.725, 9.175], [-3.004, -12.094, 9.175], [-9.189, -3.355, 9.175], [-0.04, -9.735, 9.175], [-6.226, -0.996, 9.175], [-3.133, -5.365, 9.175], [-5.511, -5.448, 10.459], [-2.418, -9.818, 10.459], [-8.604, -1.079, 10.459], [-6.965, -9.94, 10.459], [-3.884, -1.201, 10.459], [-0.791, -5.57, 10.459], [-8.339, -7.633, 10.608], [-5.246, -12.002, 10.608], [-2.165, -3.263, 10.608], [-0.699, -11.88, 10.608], [-6.884, -3.141, 10.608], [-3.792, -7.511, 10.608], [-9.225, -9.813, 11.837], [-6.149, -1.076, 11.832], [-3.06, -5.44, 11.831], [-6.148, -7.632, 11.835], [-3.049, -11.992, 11.83], [-9.242, -3.262, 11.83], [-9.233, -13.101, 11.867], [-6.148, -4.36, 11.875], [-3.054, -8.725, 11.864], [-6.145, -10.909, 11.871], [-3.068, -2.162, 11.874], [-9.238, -6.533, 11.864], [-1.446, -7.719, 11.877], [-7.629, -12.094, 11.886], [-4.544, -3.35, 11.892], [-4.661, -9.73, 11.877], [-1.585, -0.984, 11.873], [-7.757, -5.357, 11.875], [-7.015, -9.781, 13.073], [-3.935, -1.005, 13.049], [-0.846, -5.385, 13.041], [-5.381, -5.578, 13.057], [-2.254, -9.933, 13.043], [-8.474, -1.209, 13.051], [-0.625, -12.083, 13.432], [-6.8, -3.357, 13.439], [-3.712, -7.716, 13.401], [-8.483, -7.497, 13.418], [-5.401, -11.856, 13.409], [-2.32, -3.102, 13.435], [-4.585, -9.8, 14.556], [-1.536, -1.038, 14.566], [-7.69, -5.441, 14.564], [-7.625, -8.797, 14.494], [-4.575, -0.026, 14.456], [-1.473, -4.418, 14.473], [-7.678, -12.013, 14.564], [-4.589, -3.263, 14.61], [-1.484, -7.627, 14.546], [-1.553, -10.823, 14.484], [-7.748, -2.112, 14.466], [-4.633, -6.49, 14.457], [-6.105, -7.701, 14.461], [-3.018, -12.01, 14.477], [-9.191, -3.329, 14.484], [-9.236, -9.777, 14.462], [-6.198, -1.024, 14.424], [-3.095, -5.388, 14.42], [-5.417, -5.402, 15.709], [-2.384, -9.6, 15.644], [-8.552, -0.989, 15.689], [-6.789, -9.966, 15.756], [-3.796, -1.162, 15.657], [-0.732, -5.618, 15.661], [-5.631, -2.496, 17.336], [-3.025, -1.896, 17.221], [-9.73, -1.265, 17.249], [-7.304, -0.657, 17.196], [-6.426, -4.852, 17.226], [-3.827, -4.219, 17.323], [-1.373, -3.607, 17.262], [-8.07, -3.103, 17.251], [-4.711, -6.626, 17.145], [-2.155, -6.029, 17.206], [-8.967, -5.423, 17.252], [-5.595, -9.004, 17.242], [-3.102, -8.47, 17.123], [-9.72, -7.84, 17.329], [-7.312, -7.237, 17.298], [-6.356, -11.424, 17.157], [-3.922, -10.881, 17.329], [-1.388, -10.214, 17.196], [-8.112, -9.61, 17.198], [-4.743, -0.162, 17.144], [-2.15, -12.567, 17.295], [-8.98, -11.95, 17.313], [-7.016, -2.142, 19.206], [-4.461, -1.561, 19.207], [-1.893, -0.965, 19.168], [-8.665, -0.332, 19.218], [-7.809, -4.555, 19.148], [-5.301, -3.946, 19.216], [-2.76, -3.308, 19.188], [-9.494, -2.748, 19.2], [-6.122, -6.33, 19.192], [-3.588, -5.746, 19.167], [-1.104, -5.12, 19.211], [-6.996, -8.703, 19.207], [-4.446, -8.088, 19.089], [-1.946, -7.533, 19.168], [-8.666, -6.898, 19.223], [-7.788, -11.089, 19.188], [-5.301, -10.486, 19.206], [-2.785, -9.891, 19.198], [-9.486, -9.332, 19.158], [-6.121, -12.879, 19.077], [-3.627, -12.319, 19.196], [-1.102, -11.658, 19.204], [-8.403, -1.82, 21.122], [-5.876, -1.224, 21.122], [-3.35, -0.628, 21.122], [-0.823, -0.032, 21.122], [-9.243, -4.203, 21.122], [-6.717, -3.607, 21.122], [-4.19, -3.011, 21.122], [-1.663, -2.415, 21.122], [-7.557, -5.99, 21.122], [-5.03, -5.395, 21.122], [-2.504, -4.799, 21.122], [-8.397, -8.374, 21.122], [-5.871, -7.778, 21.122], [-3.344, -7.182, 21.122], [-0.817, -6.586, 21.122], [-9.238, -10.757, 21.122], [-6.711, -10.161, 21.122], [-4.184, -9.566, 21.122], [-1.658, -8.97, 21.122], [-7.551, -12.545, 21.122], [-5.025, -11.949, 21.122], [-2.498, -11.353, 21.122], [-5.594, -2.614, 23.124], [-3.068, -2.018, 23.124], [-9.807, -1.422, 23.124], [-7.281, -0.826, 23.124], [-6.435, -4.997, 23.124], [-3.908, -4.402, 23.124], [-1.381, -3.806, 23.124], [-8.121, -3.21, 23.124], [-4.748, -6.785, 23.124], [-2.222, -6.189, 23.124], [-8.961, -5.593, 23.124], [-5.589, -9.168, 23.124], [-3.062, -8.572, 23.124], [-9.802, -7.977, 23.124], [-7.275, -7.381, 23.124], [-6.429, -11.552, 23.124], [-3.902, -10.956, 23.124], [-1.376, -10.36, 23.124], [-8.115, -9.764, 23.124], [-4.754, -0.231, 23.124], [-2.216, -12.743, 23.124], [-8.956, -12.148, 23.124]]}, "structure_relaxed_by_DFT": {"cell_angstrom": [[-9.266, 0.0, 0.0], [0.011, -13.109, 0.0], [0.0, 0.0, 28.624]], "elements": ["O", "O", "O", "O", "O", "O", "La", "La", "La", "Al", "Al", "Al", "Al", "Al", "Al", "La", "La", "La", "O", "O", "O", "O", "O", "O", "O", "O", "O", "O", "O", "O", "O", "O", "O", "O", "O", "O", "La", "La", "La", "La", "La", "La", "Al", "Al", "Al", "Al", "Al", "Al", "O", "O", "O", "O", "O", "O", "O", "O", "O", "O", "O", "O", "O", "O", "O", "O", "O", "O", "La", "La", "La", "La", "La", "La", "Al", "Al", "Al", "Al", "Al", "Al", "O", "O", "O", "O", "O", "O", "O", "O", "O", "O", "O", "O", "O", "O", "O", "O", "O", "O", "La", "La", "La", "Al", "Al", "Al", "La", "La", "La", "Al", "Al", "Al", "O", "O", "O", "O", "O", "O", "O", "O", "O", "O", "O", "O", "Ni", "Ni", "Ni", "Ni", "Ni", "Ni", "Ni", "Ni", "Ni", "Ni", "Ni", "Ni", "Ni", "Ni", "Ni", "Ni", "Ni", "Ni", "Ni", "Ni", "Ni", "Ni", "Ni", "Ni", "Ni", "Ni", "Ni", "Ni", "Ni", "Ni", "Ni", "Ni", "Ni", "Ni", "Ni", "Ni", "Ni", "Ni", "Ni", "Ni", "Ni", "Ni", "Ni", "Ni", "Ni", "Ni", "Ni", "Ni", "Ni", "Ni", "Ni", "Ni", "Ni", "Ni", "Ni", "Ni", "Ni", "Ni", "Ni", "Ni", "Ni", "Ni", "Ni", "Ni", "Ni", "Ni", "Ni", "Ni", "Ni", "Ni", "Ni", "Ni", "Ni", "Ni", "Ni", "Ni", "Ni", "Ni", "Ni", "Ni", "Ni", "Ni", "Ni", "Ni", "Ni", "Ni", "Ni", "Ni"], "positions_angstrom": [[-8.274, -7.912, 5.5], [-5.181, -12.282, 5.5], [-2.1, -3.542, 5.5], [-0.94, -11.727, 5.5], [-7.125, -2.988, 5.5], [-4.033, -7.357, 5.5], [0.005, -9.826, 6.442], [-6.18, -1.087, 6.442], [-3.088, -5.456, 6.442], [-0.106, -12.923, 6.59], [-6.291, -4.184, 6.59], [-3.198, -8.553, 6.59], [-6.032, -11.097, 6.59], [-2.95, -2.358, 6.59], [-9.124, -6.727, 6.59], [-6.166, -7.653, 6.442], [-3.074, -12.022, 6.442], [-9.259, -3.283, 6.442], [-1.509, -7.679, 6.476], [-7.683, -12.048, 6.476], [-4.602, -3.309, 6.476], [-4.646, -9.794, 6.476], [-1.564, -1.055, 6.476], [-7.738, -5.425, 6.476], [-7.026, -9.774, 7.612], [-3.945, -1.035, 7.612], [-0.852, -5.405, 7.612], [-5.375, -5.561, 7.612], [-2.282, -9.931, 7.612], [-8.467, -1.192, 7.612], [-8.512, -7.495, 8.087], [-5.419, -11.865, 8.087], [-2.338, -3.126, 8.087], [-0.627, -12.09, 8.087], [-6.812, -3.35, 8.087], [-3.719, -7.72, 8.087], [-4.611, -9.821, 9.212], [-1.53, -1.082, 9.212], [-7.704, -5.452, 9.212], [-7.697, -12.007, 9.212], [-4.616, -3.268, 9.212], [-1.523, -7.638, 9.212], [-7.697, -8.734, 9.183], [-4.604, -13.104, 9.183], [-1.523, -4.365, 9.183], [-1.524, -10.909, 9.183], [-7.71, -2.17, 9.183], [-4.617, -6.54, 9.183], [-6.096, -7.725, 9.175], [-3.004, -12.094, 9.175], [-9.189, -3.355, 9.175], [-0.04, -9.735, 9.175], [-6.226, -0.996, 9.175], [-3.133, -5.365, 9.175], [-5.511, -5.448, 10.459], [-2.418, -9.818, 10.459], [-8.604, -1.079, 10.459], [-6.965, -9.94, 10.459], [-3.884, -1.201, 10.459], [-0.791, -5.57, 10.459], [-8.339, -7.633, 10.608], [-5.246, -12.002, 10.608], [-2.165, -3.263, 10.608], [-0.699, -11.88, 10.608], [-6.884, -3.141, 10.608], [-3.792, -7.511, 10.608], [-9.226, -9.816, 11.85], [-6.151, -1.077, 11.841], [-3.063, -5.446, 11.843], [-6.148, -7.637, 11.848], [-3.046, -11.994, 11.84], [-9.242, -3.267, 11.841], [-9.232, -13.099, 11.872], [-6.149, -4.359, 11.877], [-3.051, -8.725, 11.872], [-6.144, -10.908, 11.878], [-3.064, -2.162, 11.876], [-9.236, -6.534, 11.869], [-1.443, -7.722, 11.868], [-7.624, -12.095, 11.875], [-4.54, -3.352, 11.883], [-4.661, -9.725, 11.867], [-1.586, -0.978, 11.857], [-7.76, -5.352, 11.86], [-7.014, -9.765, 13.055], [-3.937, -0.997, 13.028], [-0.849, -5.382, 13.028], [-5.382, -5.584, 13.044], [-2.251, -9.943, 13.029], [-8.471, -1.215, 13.037], [-0.615, -12.086, 13.428], [-6.796, -3.359, 13.431], [-3.701, -7.715, 13.41], [-8.481, -7.487, 13.42], [-5.401, -11.849, 13.416], [-2.311, -3.091, 13.429], [-4.577, -9.805, 14.57], [-1.526, -1.042, 14.578], [-7.68, -5.448, 14.579], [-7.613, -8.813, 14.488], [-4.559, -0.045, 14.443], [-1.463, -4.432, 14.45], [-7.683, -12.02, 14.587], [-4.593, -3.25, 14.607], [-1.47, -7.634, 14.566], [-1.557, -10.811, 14.476], [-7.755, -2.106, 14.448], [-4.642, -6.466, 14.451], [-6.104, -7.688, 14.456], [-3.01, -12.016, 14.468], [-9.185, -3.34, 14.464], [-9.238, -9.775, 14.434], [-6.195, -1.024, 14.403], [-3.099, -5.373, 14.398], [-5.389, -5.37, 15.711], [-2.375, -9.605, 15.632], [-8.55, -1.021, 15.688], [-6.79, -9.971, 15.733], [-3.784, -1.163, 15.642], [-0.755, -5.603, 15.668], [-5.639, -2.515, 17.39], [-3.058, -1.913, 17.284], [-9.745, -1.269, 17.332], [-7.29, -0.665, 17.274], [-6.444, -4.878, 17.3], [-3.849, -4.245, 17.377], [-1.388, -3.624, 17.342], [-8.078, -3.116, 17.323], [-4.721, -6.672, 17.221], [-2.145, -6.035, 17.272], [-8.96, -5.445, 17.322], [-5.584, -9.006, 17.317], [-3.109, -8.485, 17.217], [-9.706, -7.853, 17.404], [-7.316, -7.259, 17.346], [-6.379, -11.448, 17.26], [-3.926, -10.885, 17.392], [-1.387, -10.234, 17.26], [-8.112, -9.632, 17.261], [-4.774, -0.152, 17.213], [-2.146, -12.565, 17.359], [-8.995, -11.972, 17.379], [-7.006, -2.127, 19.298], [-4.477, -1.557, 19.284], [-1.929, -0.955, 19.253], [-8.666, -0.331, 19.306], [-7.82, -4.506, 19.238], [-5.307, -3.943, 19.301], [-2.773, -3.33, 19.247], [-9.506, -2.738, 19.289], [-6.147, -6.328, 19.27], [-3.612, -5.743, 19.25], [-1.1, -5.117, 19.302], [-6.996, -8.708, 19.295], [-4.456, -8.089, 19.195], [-1.942, -7.521, 19.252], [-8.65, -6.891, 19.307], [-7.807, -11.077, 19.276], [-5.298, -10.482, 19.29], [-2.788, -9.892, 19.285], [-9.506, -9.309, 19.248], [-6.126, -12.859, 19.192], [-3.633, -12.31, 19.288], [-1.104, -11.666, 19.284], [-8.409, -1.802, 21.234], [-5.883, -1.206, 21.234], [-3.356, -0.61, 21.234], [-0.829, -0.014, 21.234], [-9.25, -4.185, 21.234], [-6.723, -3.589, 21.234], [-4.196, -2.994, 21.234], [-1.67, -2.398, 21.234], [-7.563, -5.973, 21.234], [-5.037, -5.377, 21.234], [-2.51, -4.781, 21.234], [-8.404, -8.356, 21.234], [-5.877, -7.76, 21.234], [-3.35, -7.164, 21.234], [-0.824, -6.569, 21.234], [-9.244, -10.74, 21.234], [-6.718, -10.144, 21.234], [-4.191, -9.548, 21.234], [-1.664, -8.952, 21.234], [-7.558, -12.527, 21.234], [-5.031, -11.931, 21.234], [-2.504, -11.335, 21.234], [-5.601, -2.596, 23.235], [-3.074, -2.001, 23.235], [-9.814, -1.405, 23.235], [-7.287, -0.809, 23.235], [-6.441, -4.98, 23.235], [-3.914, -4.384, 23.235], [-1.388, -3.788, 23.235], [-8.127, -3.192, 23.235], [-4.755, -6.767, 23.235], [-2.228, -6.171, 23.235], [-8.968, -5.576, 23.235], [-5.595, -9.151, 23.235], [-3.068, -8.555, 23.235], [-9.808, -7.959, 23.235], [-7.282, -7.363, 23.235], [-6.436, -11.534, 23.235], [-3.909, -10.938, 23.235], [-1.382, -10.342, 23.235], [-8.122, -9.746, 23.235], [-4.76, -0.213, 23.235], [-2.222, -12.726, 23.235], [-8.962, -12.13, 23.235]]}, "run_times": ["search of a film's placings with PET-MAD (208 atoms): 163 s on 16 vCPUs (AMD EPYC).", "r²SCAN+rVV10 relaxation of a slab (208 atoms): 669 s on 60 vCPUs (AMD EPYC).", "r²SCAN+rVV10 relaxation of a slab, 4 runs (88 to 120 atoms): 119 to 1,049 s each on 16 vCPUs (AMD EPYC, Intel Xeon).", "r²SCAN+rVV10 levels of a slab (208 atoms): 461 s on 60 vCPUs (Intel Xeon)."]}